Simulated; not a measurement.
{"material": "amorphous Sr₀.₈Ti₀.₂O₁.₂ on GaN", "family": "amorphous insulators on GaN and silicon carbide", "design": {"channel": "GaN", "host": "Sr", "guest": "Ti", "share": 0.2, "nitrogen": 0}, "what": "one periodic stack of amorphous Sr₀.₈Ti₀.₂O₁.₂ and GaN(0001), with two interfaces", "formula": "Ga120Sr40Ti10H18N120O69", "method": "Quenched from the melt with the learned potential PET-MAD, and partly relaxed in r²SCAN with the channel's inner planes held. The barriers use this stack's line-up, HSE06 edges for the channel, and dielectric-dependent PBE0 edges for the vibrating glass. The channel is two mirrored halves, whose backs are capped with hydrogen and face each other across a gap.", "check_against_measurements": {"summary": "Barriers for holes were compared with 18 photoemission values from three groups, mostly of simple oxides on GaN. A change of insulator within one group's values was 0.63 eV off, against 1.03 eV for predicting no change, but among the metal oxides alone it was hardly better than predicting no change. Barriers for electrons failed the same check (1.6 eV off, no better than no change), and oxynitrides, the interface's own dipole and the other properties are unchecked.", "properties": {"barrier for holes": {"bar": "missed, with an error in a change of 0.63 eV, where 0.5 was allowed and predicting no change gives 1.03", "least_change_taken_as_resolved": "0.65 eV"}}, "failed": {"barrier for electrons": "an error in a change of 1.63 eV, against a bar of 0.50 and 1.60 for predicting no change"}}, "known_limit": "Against 12 measured cases on GaN and SiC, ten of this method's conduction edges were within about 0.8 eV, as often high as low. MgO's was about 3 eV too low, and that of an oxide of Al and Ti 1.5 eV too high. So a change in the barrier for electrons between insulators was no better than predicting none.", "caveats": ["By our own rule, a cell is partly crystallised if its cations' strongest Bragg peak is over half a perfect crystal's. Glassy ones have 0.15 to 0.4 of it, and some lie between.", "The hybrid's gaps of these glasses can miss those of real films by about 2 eV either way. Silica's is 9.9 eV against a measured 8.9 (Afanas'ev and Stesmans, 2000), and MgO's barriers on GaN are 2.3 eV for holes and 0.1 for electrons, against a measured 1.2 and 2.8 (Supardan and colleagues, 2019)."], "quench_ps": 13.8, "partly_crystallised": false, "strongest_bragg_peak_of_the_cations": 0.277, "barriers_ev": {"electrons": 1.357, "holes": 0.521}, "r2scan_gap_at_one_k_point_ev": 2.019, "largest_force_left_ev_angstrom": 0.112, "structure_from_learned_potential": {"lattice_angstrom": [[9.567, 5.524, 0.0], [-9.567, 5.524, 0.0], [0.0, 0.0, 51.383]], "sites_fractional": [["Ga", 0.9894, 0.4829, 0.5465], ["Ga", 0.1387, 0.8122, 0.5418], ["Ga", 0.0, 0.0158, 0.5498], ["Ga", 0.1789, 0.3386, 0.5479], ["Ga", 0.3343, 0.674, 0.5462], ["Ga", 0.3351, 0.1599, 0.5475], ["Ga", 0.5076, 0.5024, 0.5388], ["Ga", 0.6698, 0.8319, 0.5491], ["Ga", 0.5044, 0.0004, 0.5455], ["Ga", 0.675, 0.3561, 0.5465], ["Ga", 0.8528, 0.6703, 0.547], ["Ga", 0.8374, 0.1895, 0.5462], ["N", 0.1608, 0.6553, 0.5331], ["N", 0.3238, 0.9855, 0.5347], ["N", 0.1747, 0.1721, 0.5349], ["N", 0.3407, 0.5078, 0.5342], ["N", 0.5044, 0.8323, 0.5338], ["N", 0.4973, 0.3298, 0.5329], ["N", 0.6788, 0.6687, 0.5342], ["N", 0.8287, 0.0096, 0.5362], ["N", 0.6645, 0.178, 0.5341], ["N", 0.8416, 0.5056, 0.5317], ["N", 0.9932, 0.8488, 0.5323], ["N", 0.0156, 0.3345, 0.5324], ["Ga", 0.1657, 0.6641, 0.4952], ["Ga", 0.3324, 0.9984, 0.496], ["Ga", 0.1672, 0.1668, 0.4966], ["Ga", 0.3316, 0.5003, 0.4952], ["Ga", 0.5011, 0.833, 0.4959], ["Ga", 0.4995, 0.3304, 0.4948], ["Ga", 0.671, 0.6699, 0.4954], ["Ga", 0.8332, 0.0015, 0.4971], ["Ga", 0.6668, 0.1683, 0.4959], ["Ga", 0.8344, 0.5008, 0.4947], ["Ga", 0.9981, 0.8361, 0.495], ["Ga", 0.0022, 0.3335, 0.4951], ["N", 0.0, 0.5, 0.483], ["N", 0.1667, 0.8333, 0.483], ["N", 0.0, 0.0, 0.483], ["N", 0.1667, 0.3333, 0.483], ["N", 0.3333, 0.6667, 0.483], ["N", 0.3333, 0.1667, 0.483], ["N", 0.5, 0.5, 0.483], ["N", 0.6667, 0.8333, 0.483], ["N", 0.5, 0.0, 0.483], ["N", 0.6667, 0.3333, 0.483], ["N", 0.8333, 0.6667, 0.483], ["N", 0.8333, 0.1667, 0.483], ["Ga", 0.0, 0.5, 0.445], ["Ga", 0.1667, 0.8333, 0.445], ["Ga", 0.0, 0.0, 0.445], ["Ga", 0.1667, 0.3333, 0.445], ["Ga", 0.3333, 0.6667, 0.445], ["Ga", 0.3333, 0.1667, 0.445], ["Ga", 0.5, 0.5, 0.445], ["Ga", 0.6667, 0.8333, 0.445], ["Ga", 0.5, 0.0, 0.445], ["Ga", 0.6667, 0.3333, 0.445], ["Ga", 0.8333, 0.6667, 0.445], ["Ga", 0.8333, 0.1667, 0.445], ["N", 0.1667, 0.6667, 0.4325], ["N", 0.3333, 1.0, 0.4325], ["N", 0.1667, 0.1667, 0.4325], ["N", 0.3333, 0.5, 0.4325], ["N", 0.5, 0.8333, 0.4325], ["N", 0.5, 0.3333, 0.4325], ["N", 0.6667, 0.6667, 0.4325], ["N", 0.8333, 1.0, 0.4325], ["N", 0.6667, 0.1667, 0.4325], ["N", 0.8333, 0.5, 0.4325], ["N", 0.0, 0.8333, 0.4325], ["N", 1.0, 0.3333, 0.4325], ["Ga", 0.1667, 0.6667, 0.3944], ["Ga", 0.3333, 1.0, 0.3944], ["Ga", 0.1667, 0.1667, 0.3944], ["Ga", 0.3333, 0.5, 0.3944], ["Ga", 0.5, 0.8333, 0.3944], ["Ga", 0.5, 0.3333, 0.3944], ["Ga", 0.6667, 0.6667, 0.3944], ["Ga", 0.8333, 1.0, 0.3944], ["Ga", 0.6667, 0.1667, 0.3944], ["Ga", 0.8333, 0.5, 0.3944], ["Ga", 0.0, 0.8333, 0.3944], ["Ga", 1.0, 0.3333, 0.3944], ["N", 0.0, 0.5, 0.382], ["N", 0.1667, 0.8333, 0.382], ["N", 0.0, 0.0, 0.382], ["N", 0.1667, 0.3333, 0.382], ["N", 0.3333, 0.6667, 0.382], ["N", 0.3333, 0.1667, 0.382], ["N", 0.5, 0.5, 0.382], ["N", 0.6667, 0.8333, 0.382], ["N", 0.5, 0.0, 0.382], ["N", 0.6667, 0.3333, 0.382], ["N", 0.8333, 0.6667, 0.382], ["N", 0.8333, 0.1667, 0.382], ["Ga", 0.0, 0.5, 0.3439], ["Ga", 0.1667, 0.8333, 0.3439], ["Ga", 0.0, 0.0, 0.3439], ["Ga", 0.1667, 0.3333, 0.3439], ["Ga", 0.3333, 0.6667, 0.3439], ["Ga", 0.3333, 0.1667, 0.3439], ["Ga", 0.5, 0.5, 0.3439], ["Ga", 0.6667, 0.8333, 0.3439], ["Ga", 0.5, 0.0, 0.3439], ["Ga", 0.6667, 0.3333, 0.3439], ["Ga", 0.8333, 0.6667, 0.3439], ["Ga", 0.8333, 0.1667, 0.3439], ["N", 0.1667, 0.6667, 0.3314], ["N", 0.3333, 1.0, 0.3314], ["N", 0.1667, 0.1667, 0.3314], ["N", 0.3333, 0.5, 0.3314], ["N", 0.5, 0.8333, 0.3314], ["N", 0.5, 0.3333, 0.3314], ["N", 0.6667, 0.6667, 0.3314], ["N", 0.8333, 1.0, 0.3314], ["N", 0.6667, 0.1667, 0.3314], ["N", 0.8333, 0.5, 0.3314], ["N", 0.0, 0.8333, 0.3314], ["N", 1.0, 0.3333, 0.3314], ["H", 0.3333, 1.0, 0.3116], ["H", 0.1667, 0.1667, 0.3116], ["H", 0.3333, 0.5, 0.3116], ["H", 0.5, 0.8333, 0.3116], ["H", 0.6667, 0.6667, 0.3116], ["H", 0.6667, 0.1667, 0.3116], ["H", 0.8333, 0.5, 0.3116], ["H", 0.0, 0.8333, 0.3116], ["H", 1.0, 0.3333, 0.3116], ["Ga", 0.9908, 0.4932, 0.9969], ["Ga", 0.1655, 0.8299, 0.9938], ["Ga", 0.9928, 0.0039, 0.9978], ["Ga", 0.1592, 0.3317, 0.9961], ["Ga", 0.3451, 0.6645, 0.0001], ["Ga", 0.3459, 0.1882, 0.9996], ["Ga", 0.4797, 0.4781, 0.0], ["Ga", 0.6567, 0.8433, 0.9998], ["Ga", 0.5164, 0.0055, 0.0002], ["Ga", 0.6637, 0.3278, 0.0014], ["Ga", 0.8277, 0.6696, 0.0062], ["Ga", 0.8159, 0.1427, 0.0061], ["N", 0.166, 0.6617, 0.0091], ["N", 0.3378, 0.0051, 0.0072], ["N", 0.1665, 0.1672, 0.0108], ["N", 0.3232, 0.4906, 0.0131], ["N", 0.4926, 0.833, 0.0149], ["N", 0.5091, 0.3366, 0.0159], ["N", 0.6536, 0.6637, 0.0088], ["N", 0.8295, 0.9859, 0.0157], ["N", 0.6665, 0.1694, 0.016], ["N", 0.83, 0.5012, 0.0119], ["N", 0.0011, 0.8361, 0.0103], ["N", 0.9872, 0.3226, 0.0109], ["Ga", 0.167, 0.6664, 0.0486], ["Ga", 0.334, 0.0007, 0.0487], ["Ga", 0.1668, 0.1678, 0.0493], ["Ga", 0.3311, 0.4984, 0.0505], ["Ga", 0.4989, 0.8332, 0.0517], ["Ga", 0.5008, 0.3333, 0.0522], ["Ga", 0.6626, 0.6662, 0.0504], ["Ga", 0.8337, 0.9976, 0.0523], ["Ga", 0.6656, 0.1668, 0.0526], ["Ga", 0.8333, 0.498, 0.0508], ["Ga", 0.0034, 0.8367, 0.0499], ["Ga", 0.0003, 0.3332, 0.0497], ["N", 0.0, 0.5, 0.063], ["N", 0.1667, 0.8333, 0.063], ["N", 0.0, 0.0, 0.063], ["N", 0.1667, 0.3333, 0.063], ["N", 0.3333, 0.6667, 0.063], ["N", 0.3333, 0.1667, 0.063], ["N", 0.5, 0.5, 0.063], ["N", 0.6667, 0.8333, 0.063], ["N", 0.5, 0.0, 0.063], ["N", 0.6667, 0.3333, 0.063], ["N", 0.8333, 0.6667, 0.063], ["N", 0.8333, 0.1667, 0.063], ["Ga", 0.0, 0.5, 0.1011], ["Ga", 0.1667, 0.8333, 0.1011], ["Ga", 0.0, 0.0, 0.1011], ["Ga", 0.1667, 0.3333, 0.1011], ["Ga", 0.3333, 0.6667, 0.1011], ["Ga", 0.3333, 0.1667, 0.1011], ["Ga", 0.5, 0.5, 0.1011], ["Ga", 0.6667, 0.8333, 0.1011], ["Ga", 0.5, 0.0, 0.1011], ["Ga", 0.6667, 0.3333, 0.1011], ["Ga", 0.8333, 0.6667, 0.1011], ["Ga", 0.8333, 0.1667, 0.1011], ["N", 0.1667, 0.6667, 0.1135], ["N", 0.3333, 1.0, 0.1135], ["N", 0.1667, 0.1667, 0.1135], ["N", 0.3333, 0.5, 0.1135], ["N", 0.5, 0.8333, 0.1135], ["N", 0.5, 0.3333, 0.1135], ["N", 0.6667, 0.6667, 0.1135], ["N", 0.8333, 1.0, 0.1135], ["N", 0.6667, 0.1667, 0.1135], ["N", 0.8333, 0.5, 0.1135], ["N", 0.0, 0.8333, 0.1135], ["N", 1.0, 0.3333, 0.1135], ["Ga", 0.1667, 0.6667, 0.1516], ["Ga", 0.3333, 1.0, 0.1516], ["Ga", 0.1667, 0.1667, 0.1516], ["Ga", 0.3333, 0.5, 0.1516], ["Ga", 0.5, 0.8333, 0.1516], ["Ga", 0.5, 0.3333, 0.1516], ["Ga", 0.6667, 0.6667, 0.1516], ["Ga", 0.8333, 1.0, 0.1516], ["Ga", 0.6667, 0.1667, 0.1516], ["Ga", 0.8333, 0.5, 0.1516], ["Ga", 0.0, 0.8333, 0.1516], ["Ga", 1.0, 0.3333, 0.1516], ["N", 0.0, 0.5, 0.1641], ["N", 0.1667, 0.8333, 0.1641], ["N", 0.0, 0.0, 0.1641], ["N", 0.1667, 0.3333, 0.1641], ["N", 0.3333, 0.6667, 0.1641], ["N", 0.3333, 0.1667, 0.1641], ["N", 0.5, 0.5, 0.1641], ["N", 0.6667, 0.8333, 0.1641], ["N", 0.5, 0.0, 0.1641], ["N", 0.6667, 0.3333, 0.1641], ["N", 0.8333, 0.6667, 0.1641], ["N", 0.8333, 0.1667, 0.1641], ["Ga", 0.0, 0.5, 0.2022], ["Ga", 0.1667, 0.8333, 0.2022], ["Ga", 0.0, 0.0, 0.2022], ["Ga", 0.1667, 0.3333, 0.2022], ["Ga", 0.3333, 0.6667, 0.2022], ["Ga", 0.3333, 0.1667, 0.2022], ["Ga", 0.5, 0.5, 0.2022], ["Ga", 0.6667, 0.8333, 0.2022], ["Ga", 0.5, 0.0, 0.2022], ["Ga", 0.6667, 0.3333, 0.2022], ["Ga", 0.8333, 0.6667, 0.2022], ["Ga", 0.8333, 0.1667, 0.2022], ["N", 0.1667, 0.6667, 0.2146], ["N", 0.3333, 1.0, 0.2146], ["N", 0.1667, 0.1667, 0.2146], ["N", 0.3333, 0.5, 0.2146], ["N", 0.5, 0.8333, 0.2146], ["N", 0.5, 0.3333, 0.2146], ["N", 0.6667, 0.6667, 0.2146], ["N", 0.8333, 1.0, 0.2146], ["N", 0.6667, 0.1667, 0.2146], ["N", 0.8333, 0.5, 0.2146], ["N", 0.0, 0.8333, 0.2146], ["N", 1.0, 0.3333, 0.2146], ["H", 0.3333, 1.0, 0.2345], ["H", 0.1667, 0.1667, 0.2345], ["H", 0.3333, 0.5, 0.2345], ["H", 0.5, 0.8333, 0.2345], ["H", 0.6667, 0.6667, 0.2345], ["H", 0.6667, 0.1667, 0.2345], ["H", 0.8333, 0.5, 0.2345], ["H", 0.0, 0.8333, 0.2345], ["H", 1.0, 0.3333, 0.2345], ["O", 0.9914, 0.8092, 0.6953], ["Sr", 0.9355, 0.8825, 0.6534], ["O", 0.0053, 0.3641, 0.7209], ["Sr", 0.7436, 0.3022, 0.7287], ["O", 0.0071, 0.0442, 0.7935], ["O", 0.6825, 0.4477, 0.5782], ["Ti", 0.1952, 0.4709, 0.7267], ["O", 0.7739, 0.6184, 0.6378], ["O", 0.182, 0.9315, 0.7395], ["O", 0.6593, 0.1348, 0.9227], ["O", 0.4067, 0.5978, 0.6269], ["O", 0.3355, 0.432, 0.8982], ["O", 0.5419, 0.3212, 0.642], ["O", 0.2112, 0.0471, 0.8394], ["Sr", 0.4271, 0.0417, 0.8277], ["O", 0.3828, 0.1333, 0.9241], ["O", 0.6537, 0.8719, 0.8819], ["Sr", 0.0075, 0.207, 0.6845], ["O", 0.2208, 0.3802, 0.5847], ["Sr", 0.9758, 0.196, 0.7572], ["O", 0.6664, 0.0015, 0.9778], ["Ti", 0.3189, 0.6731, 0.821], ["O", 0.915, 0.9006, 0.8442], ["O", 0.3475, 0.763, 0.915], ["O", 0.0721, 0.2189, 0.8392], ["Sr", 0.0864, 0.2992, 0.8821], ["Sr", 0.4159, 0.6546, 0.6767], ["O", 0.3509, 0.8035, 0.8459], ["O", 0.8793, 0.3055, 0.873], ["Sr", 0.5843, 0.1316, 0.664], ["O", 0.0145, 0.7103, 0.5718], ["O", 0.9062, 0.8918, 0.7448], ["Sr", 0.0165, 0.7278, 0.8391], ["Ti", 0.6723, 0.4712, 0.6608], ["O", 0.3094, 0.0289, 0.6758], ["O", 0.7761, 0.4134, 0.679], ["Sr", 0.7727, 0.4433, 0.8773], ["O", 0.2329, 0.6517, 0.7316], ["O", 0.8465, 0.5477, 0.7377], ["Sr", 0.3734, 0.195, 0.76], ["O", 0.6746, 0.0618, 0.8265], ["O", 0.877, 0.3335, 0.5736], ["O", 0.7206, 0.1304, 0.6287], ["O", 0.7352, 0.0643, 0.7345], ["Ti", 0.0538, 0.945, 0.7207], ["O", 0.5172, 0.9973, 0.5805], ["Sr", 0.1816, 0.1715, 0.9434], ["Sr", 0.3308, 0.2144, 0.8815], ["Sr", 0.6583, 0.094, 0.8746], ["O", 0.7239, 0.7827, 0.7894], ["O", 0.0121, 0.0624, 0.5839], ["Sr", 0.5715, 0.887, 0.613], ["O", 0.2594, 0.4355, 0.6962], ["O", 0.8213, 0.2755, 0.778], ["O", 0.5561, 0.9251, 0.6888], ["O", 0.6502, 0.4033, 0.9211], ["O", 0.9623, 0.0499, 0.9657], ["O", 0.5339, 0.2478, 0.8586], ["Sr", 0.2715, 0.895, 0.5936], ["Ti", 0.6816, 0.9207, 0.7114], ["Sr", 0.0157, 0.5984, 0.7022], ["O", 0.6177, 0.2514, 0.9686], ["Sr", 0.87, 0.6272, 0.9385], ["Sr", 0.6212, 0.0234, 0.7794], ["O", 0.4244, 0.6757, 0.9677], ["Sr", 0.3699, 0.9325, 0.7148], ["Ti", 0.2517, 0.8749, 0.6557], ["O", 0.1397, 0.3555, 0.961], ["O", 0.3035, 0.683, 0.5823], ["Ti", 0.0583, 0.0568, 0.8298], ["O", 0.9714, 0.7055, 0.896], ["O", 0.0516, 0.1356, 0.6448], ["Sr", 0.4843, 0.6045, 0.7694], ["Sr", 0.2026, 0.7746, 0.7721], ["O", 0.3935, 0.3364, 0.9726], ["Sr", 0.5956, 0.5681, 0.6047], ["Sr", 0.8005, 0.4977, 0.7834], ["Sr", 0.7477, 0.6655, 0.7165], ["O", 0.0829, 0.1008, 0.9014], ["O", 0.41, 0.7597, 0.7914], ["Sr", 0.9436, 0.2177, 0.6104], ["O", 0.5754, 0.521, 0.6824], ["O", 0.5835, 0.7467, 0.7264], ["Sr", 0.5852, 0.8651, 0.9342], ["O", 0.8262, 0.9405, 0.6916], ["O", 0.24, 0.4001, 0.7542], ["Sr", 0.945, 0.5834, 0.6118], ["O", 0.984, 0.7633, 0.7913], ["O", 0.1272, 0.1295, 0.7141], ["O", 0.7938, 0.5246, 0.8331], ["O", 0.136, 0.802, 0.9588], ["Sr", 0.8773, 0.2273, 0.9502], ["O", 0.0961, 0.4853, 0.6214], ["O", 0.7097, 0.7211, 0.9322], ["Sr", 0.2167, 0.8756, 0.9143], ["Sr", 0.5462, 0.4395, 0.8282], ["Sr", 0.4173, 0.6745, 0.8797], ["Sr", 0.87, 0.8727, 0.8945], ["Sr", 0.8981, 0.2986, 0.824], ["O", 0.6577, 0.7806, 0.5831], ["Sr", 0.2143, 0.1817, 0.6111], ["O", 0.2389, 0.7395, 0.677], ["O", 0.492, 0.1957, 0.7203], ["Ti", 0.5695, 0.2264, 0.9339], ["Sr", 0.6007, 0.2207, 0.6011], ["Ti", 0.9038, 0.8617, 0.7805], ["Ti", 0.2561, 0.5371, 0.6052], ["Sr", 0.2017, 0.5936, 0.9459], ["O", 0.1308, 0.5919, 0.8148], ["O", 0.5419, 0.4185, 0.7829], ["O", 0.3601, 0.1474, 0.5825], ["O", 0.4048, 0.0226, 0.7813], ["Sr", 0.4965, 0.5061, 0.9347], ["O", 0.108, 0.8287, 0.6322], ["O", 0.4001, 0.9344, 0.6338], ["Sr", 0.6732, 0.8484, 0.8333], ["O", 0.4247, 0.5931, 0.8329], ["O", 0.9509, 0.4723, 0.9619], ["Sr", 0.3636, 0.2668, 0.6912]]}, "structure_after_r2scan": {"lattice_angstrom": [[9.567, 5.524, 0.0], [-9.567, 5.524, 0.0], [0.0, 0.0, 51.383]], "sites_fractional": [["Ga", 0.9902, 0.4843, 0.5469], ["Ga", 0.1369, 0.8094, 0.5429], ["Ga", 0.9996, 0.0145, 0.5497], ["Ga", 0.1812, 0.339, 0.5481], ["Ga", 0.336, 0.6732, 0.546], ["Ga", 0.3366, 0.1602, 0.5474], ["Ga", 0.513, 0.5022, 0.5411], ["Ga", 0.6707, 0.83, 0.5485], ["Ga", 0.5065, 0.0008, 0.5452], ["Ga", 0.6748, 0.3568, 0.5441], ["Ga", 0.8442, 0.6618, 0.5484], ["Ga", 0.8379, 0.1891, 0.5461], ["N", 0.1622, 0.6552, 0.5333], ["N", 0.3237, 0.984, 0.5351], ["N", 0.175, 0.1714, 0.535], ["N", 0.3441, 0.5074, 0.5348], ["N", 0.5054, 0.8328, 0.5336], ["N", 0.4961, 0.3284, 0.5321], ["N", 0.6788, 0.669, 0.5334], ["N", 0.8295, 0.0098, 0.536], ["N", 0.6659, 0.1785, 0.5336], ["N", 0.845, 0.5063, 0.5312], ["N", 0.9906, 0.8443, 0.5332], ["N", 0.0168, 0.3353, 0.5329], ["Ga", 0.1657, 0.6641, 0.4954], ["Ga", 0.3318, 0.9978, 0.4963], ["Ga", 0.1672, 0.167, 0.4968], ["Ga", 0.3331, 0.5004, 0.4957], ["Ga", 0.5013, 0.833, 0.4959], ["Ga", 0.4987, 0.3311, 0.4945], ["Ga", 0.6704, 0.6691, 0.4955], ["Ga", 0.8331, 0.0014, 0.4972], ["Ga", 0.6669, 0.1682, 0.4956], ["Ga", 0.8355, 0.5018, 0.4944], ["Ga", 0.9973, 0.8354, 0.4957], ["Ga", 0.0027, 0.3339, 0.4955], ["N", 0.0, 0.5, 0.483], ["N", 0.1667, 0.8333, 0.483], ["N", 0.0, 0.0, 0.483], ["N", 0.1667, 0.3333, 0.483], ["N", 0.3333, 0.6667, 0.483], ["N", 0.3333, 0.1667, 0.483], ["N", 0.5, 0.5, 0.483], ["N", 0.6667, 0.8333, 0.483], ["N", 0.5, 0.0, 0.483], ["N", 0.6667, 0.3333, 0.483], ["N", 0.8333, 0.6667, 0.483], ["N", 0.8333, 0.1667, 0.483], ["Ga", 0.0, 0.5, 0.445], ["Ga", 0.1667, 0.8333, 0.445], ["Ga", 0.0, 0.0, 0.445], ["Ga", 0.1667, 0.3333, 0.445], ["Ga", 0.3333, 0.6667, 0.445], ["Ga", 0.3333, 0.1667, 0.445], ["Ga", 0.5, 0.5, 0.445], ["Ga", 0.6667, 0.8333, 0.445], ["Ga", 0.5, 0.0, 0.445], ["Ga", 0.6667, 0.3333, 0.445], ["Ga", 0.8333, 0.6667, 0.445], ["Ga", 0.8333, 0.1667, 0.445], ["N", 0.1667, 0.6667, 0.4325], ["N", 0.3333, 1.0, 0.4325], ["N", 0.1667, 0.1667, 0.4325], ["N", 0.3333, 0.5, 0.4325], ["N", 0.5, 0.8333, 0.4325], ["N", 0.5, 0.3333, 0.4325], ["N", 0.6667, 0.6667, 0.4325], ["N", 0.8333, 1.0, 0.4325], ["N", 0.6667, 0.1667, 0.4325], ["N", 0.8333, 0.5, 0.4325], ["N", 0.0, 0.8333, 0.4325], ["N", 1.0, 0.3333, 0.4325], ["Ga", 0.1667, 0.6667, 0.3944], ["Ga", 0.3333, 1.0, 0.3944], ["Ga", 0.1667, 0.1667, 0.3944], ["Ga", 0.3333, 0.5, 0.3944], ["Ga", 0.5, 0.8333, 0.3944], ["Ga", 0.5, 0.3333, 0.3944], ["Ga", 0.6667, 0.6667, 0.3944], ["Ga", 0.8333, 1.0, 0.3944], ["Ga", 0.6667, 0.1667, 0.3944], ["Ga", 0.8333, 0.5, 0.3944], ["Ga", 0.0, 0.8333, 0.3944], ["Ga", 1.0, 0.3333, 0.3944], ["N", 0.0, 0.5, 0.382], ["N", 0.1667, 0.8333, 0.382], ["N", 0.0, 0.0, 0.382], ["N", 0.1667, 0.3333, 0.382], ["N", 0.3333, 0.6667, 0.382], ["N", 0.3333, 0.1667, 0.382], ["N", 0.5, 0.5, 0.382], ["N", 0.6667, 0.8333, 0.382], ["N", 0.5, 0.0, 0.382], ["N", 0.6667, 0.3333, 0.382], ["N", 0.8333, 0.6667, 0.382], ["N", 0.8333, 0.1667, 0.382], ["Ga", 0.0, 0.5, 0.3439], ["Ga", 0.1667, 0.8333, 0.3439], ["Ga", 0.0, 0.0, 0.3439], ["Ga", 0.1667, 0.3333, 0.3439], ["Ga", 0.3333, 0.6667, 0.3439], ["Ga", 0.3333, 0.1667, 0.3439], ["Ga", 0.5, 0.5, 0.3439], ["Ga", 0.6667, 0.8333, 0.3439], ["Ga", 0.5, 0.0, 0.3439], ["Ga", 0.6667, 0.3333, 0.3439], ["Ga", 0.8333, 0.6667, 0.3439], ["Ga", 0.8333, 0.1667, 0.3439], ["N", 0.1667, 0.6667, 0.3314], ["N", 0.3333, 1.0, 0.3314], ["N", 0.1667, 0.1667, 0.3314], ["N", 0.3333, 0.5, 0.3314], ["N", 0.5, 0.8333, 0.3314], ["N", 0.5, 0.3333, 0.3314], ["N", 0.6667, 0.6667, 0.3314], ["N", 0.8333, 1.0, 0.3314], ["N", 0.6667, 0.1667, 0.3314], ["N", 0.8333, 0.5, 0.3314], ["N", 0.0, 0.8333, 0.3314], ["N", 1.0, 0.3333, 0.3314], ["H", 0.3333, 1.0, 0.3116], ["H", 0.1667, 0.1667, 0.3116], ["H", 0.3333, 0.5, 0.3116], ["H", 0.5, 0.8333, 0.3116], ["H", 0.6667, 0.6667, 0.3116], ["H", 0.6667, 0.1667, 0.3116], ["H", 0.8333, 0.5, 0.3116], ["H", 0.0, 0.8333, 0.3116], ["H", 1.0, 0.3333, 0.3116], ["Ga", 0.9858, 0.4882, 0.9965], ["Ga", 0.1648, 0.828, 0.9946], ["Ga", 0.997, 0.0013, 0.9983], ["Ga", 0.1604, 0.3338, 0.9971], ["Ga", 0.3469, 0.6678, 0.0001], ["Ga", 0.3472, 0.1874, 0.999], ["Ga", 0.4793, 0.4786, 0.0003], ["Ga", 0.6608, 0.8484, 0.9997], ["Ga", 0.5181, 0.0164, 0.9982], ["Ga", 0.6574, 0.3217, 0.0015], ["Ga", 0.827, 0.6679, 0.0067], ["Ga", 0.8186, 0.1453, 0.0042], ["N", 0.1645, 0.6591, 0.009], ["N", 0.3348, 0.0035, 0.008], ["N", 0.1681, 0.1685, 0.011], ["N", 0.3252, 0.494, 0.0134], ["N", 0.496, 0.8398, 0.0139], ["N", 0.5071, 0.3365, 0.016], ["N", 0.6541, 0.6651, 0.0087], ["N", 0.8338, 0.9898, 0.0152], ["N", 0.6703, 0.1702, 0.0159], ["N", 0.8254, 0.4974, 0.0116], ["N", 0.0008, 0.8328, 0.0111], ["N", 0.9882, 0.3237, 0.0113], ["Ga", 0.1666, 0.6657, 0.0484], ["Ga", 0.3339, 0.0004, 0.0483], ["Ga", 0.1674, 0.1681, 0.0492], ["Ga", 0.3311, 0.4987, 0.0506], ["Ga", 0.4989, 0.8345, 0.0509], ["Ga", 0.5004, 0.3331, 0.0522], ["Ga", 0.6623, 0.6665, 0.0503], ["Ga", 0.834, 0.9986, 0.0519], ["Ga", 0.6662, 0.1664, 0.0524], ["Ga", 0.8327, 0.4971, 0.0506], ["Ga", 0.0036, 0.8367, 0.0501], ["Ga", 0.9996, 0.3326, 0.0497], ["N", 0.0, 0.5, 0.063], ["N", 0.1667, 0.8333, 0.063], ["N", 0.0, 0.0, 0.063], ["N", 0.1667, 0.3333, 0.063], ["N", 0.3333, 0.6667, 0.063], ["N", 0.3333, 0.1667, 0.063], ["N", 0.5, 0.5, 0.063], ["N", 0.6667, 0.8333, 0.063], ["N", 0.5, 0.0, 0.063], ["N", 0.6667, 0.3333, 0.063], ["N", 0.8333, 0.6667, 0.063], ["N", 0.8333, 0.1667, 0.063], ["Ga", 0.0, 0.5, 0.1011], ["Ga", 0.1667, 0.8333, 0.1011], ["Ga", 0.0, 0.0, 0.1011], ["Ga", 0.1667, 0.3333, 0.1011], ["Ga", 0.3333, 0.6667, 0.1011], ["Ga", 0.3333, 0.1667, 0.1011], ["Ga", 0.5, 0.5, 0.1011], ["Ga", 0.6667, 0.8333, 0.1011], ["Ga", 0.5, 0.0, 0.1011], ["Ga", 0.6667, 0.3333, 0.1011], ["Ga", 0.8333, 0.6667, 0.1011], ["Ga", 0.8333, 0.1667, 0.1011], ["N", 0.1667, 0.6667, 0.1135], ["N", 0.3333, 1.0, 0.1135], ["N", 0.1667, 0.1667, 0.1135], ["N", 0.3333, 0.5, 0.1135], ["N", 0.5, 0.8333, 0.1135], ["N", 0.5, 0.3333, 0.1135], ["N", 0.6667, 0.6667, 0.1135], ["N", 0.8333, 1.0, 0.1135], ["N", 0.6667, 0.1667, 0.1135], ["N", 0.8333, 0.5, 0.1135], ["N", 0.0, 0.8333, 0.1135], ["N", 1.0, 0.3333, 0.1135], ["Ga", 0.1667, 0.6667, 0.1516], ["Ga", 0.3333, 1.0, 0.1516], ["Ga", 0.1667, 0.1667, 0.1516], ["Ga", 0.3333, 0.5, 0.1516], ["Ga", 0.5, 0.8333, 0.1516], ["Ga", 0.5, 0.3333, 0.1516], ["Ga", 0.6667, 0.6667, 0.1516], ["Ga", 0.8333, 1.0, 0.1516], ["Ga", 0.6667, 0.1667, 0.1516], ["Ga", 0.8333, 0.5, 0.1516], ["Ga", 0.0, 0.8333, 0.1516], ["Ga", 1.0, 0.3333, 0.1516], ["N", 0.0, 0.5, 0.1641], ["N", 0.1667, 0.8333, 0.1641], ["N", 0.0, 0.0, 0.1641], ["N", 0.1667, 0.3333, 0.1641], ["N", 0.3333, 0.6667, 0.1641], ["N", 0.3333, 0.1667, 0.1641], ["N", 0.5, 0.5, 0.1641], ["N", 0.6667, 0.8333, 0.1641], ["N", 0.5, 0.0, 0.1641], ["N", 0.6667, 0.3333, 0.1641], ["N", 0.8333, 0.6667, 0.1641], ["N", 0.8333, 0.1667, 0.1641], ["Ga", 0.0, 0.5, 0.2022], ["Ga", 0.1667, 0.8333, 0.2022], ["Ga", 0.0, 0.0, 0.2022], ["Ga", 0.1667, 0.3333, 0.2022], ["Ga", 0.3333, 0.6667, 0.2022], ["Ga", 0.3333, 0.1667, 0.2022], ["Ga", 0.5, 0.5, 0.2022], ["Ga", 0.6667, 0.8333, 0.2022], ["Ga", 0.5, 0.0, 0.2022], ["Ga", 0.6667, 0.3333, 0.2022], ["Ga", 0.8333, 0.6667, 0.2022], ["Ga", 0.8333, 0.1667, 0.2022], ["N", 0.1667, 0.6667, 0.2146], ["N", 0.3333, 1.0, 0.2146], ["N", 0.1667, 0.1667, 0.2146], ["N", 0.3333, 0.5, 0.2146], ["N", 0.5, 0.8333, 0.2146], ["N", 0.5, 0.3333, 0.2146], ["N", 0.6667, 0.6667, 0.2146], ["N", 0.8333, 1.0, 0.2146], ["N", 0.6667, 0.1667, 0.2146], ["N", 0.8333, 0.5, 0.2146], ["N", 0.0, 0.8333, 0.2146], ["N", 1.0, 0.3333, 0.2146], ["H", 0.3333, 1.0, 0.2345], ["H", 0.1667, 0.1667, 0.2345], ["H", 0.3333, 0.5, 0.2345], ["H", 0.5, 0.8333, 0.2345], ["H", 0.6667, 0.6667, 0.2345], ["H", 0.6667, 0.1667, 0.2345], ["H", 0.8333, 0.5, 0.2345], ["H", 0.0, 0.8333, 0.2345], ["H", 1.0, 0.3333, 0.2345], ["O", 0.9803, 0.8162, 0.695], ["Sr", 0.9408, 0.9016, 0.6547], ["O", 0.0207, 0.3794, 0.7237], ["Sr", 0.7575, 0.3257, 0.7276], ["O", 0.0108, 0.0636, 0.7953], ["O", 0.6792, 0.4712, 0.5733], ["Ti", 0.2109, 0.4797, 0.7293], ["O", 0.797, 0.6387, 0.639], ["O", 0.1697, 0.8936, 0.7346], ["O", 0.6408, 0.1328, 0.9247], ["O", 0.4167, 0.6073, 0.6274], ["O", 0.3353, 0.4403, 0.8985], ["O", 0.5741, 0.3472, 0.6388], ["O", 0.2097, 0.0803, 0.8435], ["Sr", 0.4238, 0.0712, 0.8296], ["O", 0.3718, 0.1359, 0.9223], ["O", 0.6503, 0.8904, 0.8825], ["Sr", 0.0308, 0.2266, 0.6868], ["O", 0.225, 0.3833, 0.5851], ["Sr", 0.974, 0.2211, 0.7618], ["O", 0.6776, 0.0073, 0.9766], ["Ti", 0.3325, 0.7111, 0.8232], ["O", 0.9125, 0.9188, 0.846], ["O", 0.3368, 0.7548, 0.9158], ["O", 0.0473, 0.2303, 0.8414], ["Sr", 0.0832, 0.3354, 0.8827], ["Sr", 0.4205, 0.6769, 0.679], ["O", 0.3627, 0.8365, 0.8489], ["O", 0.8724, 0.3343, 0.8762], ["Sr", 0.608, 0.1482, 0.6622], ["O", 0.0183, 0.707, 0.5728], ["O", 0.9174, 0.9054, 0.7464], ["Sr", 0.0189, 0.7474, 0.8406], ["Ti", 0.6932, 0.4853, 0.6609], ["O", 0.3491, 0.0607, 0.6754], ["O", 0.7827, 0.4116, 0.6788], ["Sr", 0.7667, 0.4688, 0.8804], ["O", 0.259, 0.6609, 0.7355], ["O", 0.854, 0.5639, 0.7383], ["Sr", 0.3793, 0.2449, 0.7623], ["O", 0.6695, 0.0946, 0.8281], ["O", 0.8701, 0.3317, 0.5734], ["O", 0.7294, 0.1369, 0.6262], ["O", 0.7319, 0.0797, 0.7377], ["Ti", 0.0557, 0.948, 0.7208], ["O", 0.5286, 0.0066, 0.5801], ["Sr", 0.1797, 0.1802, 0.9429], ["Sr", 0.3397, 0.2391, 0.8812], ["Sr", 0.6587, 0.1134, 0.8767], ["O", 0.7299, 0.7985, 0.7914], ["O", 0.0123, 0.0664, 0.5837], ["Sr", 0.5853, 0.8943, 0.6119], ["O", 0.2752, 0.4503, 0.6982], ["O", 0.8254, 0.3051, 0.7799], ["O", 0.5688, 0.949, 0.6904], ["O", 0.6429, 0.4036, 0.9264], ["O", 0.971, 0.0244, 0.9646], ["O", 0.5384, 0.2849, 0.859], ["Sr", 0.2902, 0.907, 0.5936], ["Ti", 0.6921, 0.9431, 0.7133], ["Sr", 0.0525, 0.6444, 0.7095], ["O", 0.5576, 0.2013, 0.9727], ["Sr", 0.8689, 0.6455, 0.94], ["Sr", 0.6167, 0.0657, 0.7811], ["O", 0.4187, 0.6749, 0.9672], ["Sr", 0.3993, 0.9805, 0.7172], ["Ti", 0.2739, 0.901, 0.6565], ["O", 0.1362, 0.3537, 0.9624], ["O", 0.3131, 0.689, 0.5822], ["Ti", 0.0522, 0.0779, 0.8319], ["O", 0.9713, 0.7286, 0.8975], ["O", 0.0589, 0.1519, 0.6454], ["Sr", 0.4912, 0.6408, 0.7705], ["Sr", 0.2127, 0.8023, 0.7746], ["O", 0.3922, 0.3399, 0.9726], ["Sr", 0.6055, 0.5728, 0.6072], ["Sr", 0.8067, 0.5239, 0.7834], ["Sr", 0.7474, 0.6733, 0.7173], ["O", 0.0094, 0.1442, 0.9102], ["O", 0.4284, 0.8035, 0.7941], ["Sr", 0.9568, 0.2339, 0.6105], ["O", 0.5907, 0.5298, 0.682], ["O", 0.5929, 0.764, 0.7261], ["Sr", 0.574, 0.8668, 0.9348], ["O", 0.8421, 0.9741, 0.6939], ["O", 0.2526, 0.4026, 0.7563], ["Sr", 0.9804, 0.6217, 0.6165], ["O", 0.9908, 0.7841, 0.793], ["O", 0.1509, 0.1321, 0.7134], ["O", 0.8074, 0.5365, 0.8342], ["O", 0.1355, 0.7967, 0.9594], ["Sr", 0.8897, 0.2061, 0.9444], ["O", 0.1093, 0.4992, 0.6213], ["O", 0.6986, 0.7255, 0.9303], ["Sr", 0.2165, 0.874, 0.9146], ["Sr", 0.5643, 0.4807, 0.8288], ["Sr", 0.4232, 0.685, 0.8805], ["Sr", 0.8625, 0.8948, 0.8963], ["Sr", 0.8836, 0.3326, 0.827], ["O", 0.6583, 0.7761, 0.5824], ["Sr", 0.2124, 0.1729, 0.6113], ["O", 0.2469, 0.76, 0.6777], ["O", 0.5031, 0.2288, 0.7245], ["Ti", 0.5522, 0.2219, 0.9363], ["Sr", 0.6221, 0.2375, 0.5987], ["Ti", 0.9095, 0.8811, 0.7822], ["Ti", 0.2682, 0.5445, 0.6053], ["Sr", 0.1902, 0.5906, 0.9472], ["O", 0.1469, 0.631, 0.8162], ["O", 0.553, 0.4566, 0.7839], ["O", 0.3684, 0.1543, 0.5823], ["O", 0.3933, 0.0542, 0.783], ["Sr", 0.4877, 0.5136, 0.9362], ["O", 0.1327, 0.8702, 0.6328], ["O", 0.4144, 0.9369, 0.6343], ["Sr", 0.6758, 0.8818, 0.8334], ["O", 0.4341, 0.6249, 0.8338], ["O", 0.9381, 0.4628, 0.9619], ["Sr", 0.3829, 0.288, 0.6921]]}, "definitions": "The barrier for holes is the channel's valence edge less the insulator's, and that for electrons is the insulator's conduction edge less the channel's. By our own rule, the glass's valence edge passes over one filled level for every 20 anions, which in oxides usually puts it 0.2 to 0.7 eV under the highest, and with nitrogen can put it further. Its conduction edge passes over up to as many empty levels that are spread over fewer than ten atoms.", "run_times": ["r²SCAN and HSE06 on the channel's crystal (4 atoms): 11 s on 16 vCPUs (Intel Xeon).", "melt, quench and vibrations of the glass with PET-MAD, 6 runs (99 atoms): 885 to 2,100 s each on 4 vCPUs (AMD EPYC, Intel Xeon).", "r²SCAN relaxation of the glass in the DFT code, 6 runs (99 atoms): 234 to 1,157 s each on 16 vCPUs (AMD EPYC, Intel Xeon).", "levels of the glass in the DFT code, once with HSE06 and twice with dielectric-dependent PBE0, 6 runs (99 atoms): 271 to 431 s each on 16 vCPUs (AMD EPYC).", "melt and quench of the insulator on the channel with PET-MAD, 10 runs (287 atoms): 974 to 1,603 s each on 16 vCPUs (AMD EPYC, Intel Xeon).", "r²SCAN relaxation of the stack in the DFT code, 10 runs (377 atoms): 623 to 3,344 s each on 16 vCPUs (AMD EPYC, Intel Xeon)."]}